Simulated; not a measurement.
{"formula": "Ba4TeI4", "space_group": "C2/m", "property": "orbital make-up of the electronic states", "method": {"name": "r²SCAN+rVV10, with Löwdin's projections of the states", "program": "our DFT code", "known_error": "In our tests on 61 crystals, our DFT code and VASP agreed within 0.05 eV on a centre and 1 point on a share nine times in ten, but another choice of orbitals often changes a share by 10 to 60% of itself, and typically moves a centre by 0.1 eV, or by 0.3 for an early metal's d and 0.7 for a metal's p."}, "notes": ["Our DFT code projects the states on free atoms' orbitals, made orthogonal by Löwdin's method, and our own script averages over energy, so counts and shares are approximate.", "A shell's centre is the mean energy of the middle 80% of its filled states, over all its element's atoms, and its marks are the means around their 10% and 90% points. Its count includes its share of the bonds, so a formally empty shell has one too.", "Energies are from the Fermi level, and states are counted down to −17 eV. A shell may have gaps between its marks, so its centre is a mean and needn't be a level. Weight in a distant band can pull a mark far out, and the centre too.", "Densities of states are of both spins, and are converged to about 5%, except beside narrow peaks and in dips. Those at the Fermi level are averaged over about 0.1 eV, so beside a steep edge they take in its tail.", "The rest of the states lies in shells that aren't named, such as most elements' outer s, or in no orbital, as between the atoms. Most metals' empty p shells aren't projected on, so their neighbours' counts and shares take in part of that weight.", "The empty d shell of Ba is projected on for the shares, and not for the counts.", "The d shell of Ba is wide enough to take in part of the neighbours' states, so its weight at the Fermi level can be too high.", "These states are calculated without spin–orbit coupling, which would split Ba 5p, I 5p and Te 5p."], "values": {"filled_shells": {"Ba 5p": {"electrons_per_atom": 6.0, "centre_eV": -15.21, "lower_mark_eV": -15.8, "upper_mark_eV": -14.6}, "Te 5s": {"electrons_per_atom": 1.8, "centre_eV": -11.9, "lower_mark_eV": -13.5, "upper_mark_eV": -11.8}, "Te 5p": {"electrons_per_atom": 5.4, "centre_eV": -3.67, "lower_mark_eV": -4.2, "upper_mark_eV": -3.5}, "I 5p": {"electrons_per_atom": 5.7, "centre_eV": -5.09, "lower_mark_eV": -5.7, "upper_mark_eV": -4.5}}, "states_at_the_fermi_level_per_eV_per_atom": 0.45, "mean_states_per_eV_per_atom_in_ranges_from_the_fermi_level": {"−1.5 to 0 eV": 0.15, "−0.3 to 0 eV": 0.41, "0 to 0.3 eV": 0.47, "0 to 1.5 eV": 0.73}, "shares_at_the_fermi_level_percent": {"Ba 5d": 89, "I 5p": 4, "Te 5p": 1, "the rest": 6}, "states_at_the_fermi_level_per_eV_per_atom_of_its_element": {"Ba 5d": 0.9, "Te 5s": 0.001, "Te 5p": 0.035, "I 5p": 0.041}}, "structure": {"cell": {"a": 15.844, "b": 4.917, "c": 11.94, "beta": 119.48}, "sites": [["Ba", "4i", 0.1936, 0, 0.2968], ["Ba", "4i", 0.3974, 0, 0.0894], ["Te", "2a", 0, 0, 0], ["I", "4i", 0.1884, 0, 0.7803], ["I", "4i", 0.4056, 0, 0.5952]], "relaxed_in": "r²SCAN+rVV10", "starting_structure": "a calculated one from the Alexandria database"}, "ground_state": {"method": "r²SCAN+rVV10", "program": "our DFT code", "energy_above_hull_meV_per_atom": 29, "magnetic_order": "none"}, "notes_on_the_results": {"notes": ["Within 1.5 eV of the Fermi level the density of states, per eV and atom and averaged over about 0.1 eV, is highest (1.13) at the upper end of that range. Unaveraged, it is under 0.002, as in a gap or a very light band, from about −3.38 to −0.83 eV."]}, "run_times": {"this_property": ["Our DFT code, r²SCAN+rVV10 single point with density of states, 2 runs (9 atoms, 8×8×8 k-mesh, 15×15×15 k-mesh for the density of states): 4.3 to 7.4 min each on 16 vCPUs (Intel Xeon).", "Of these, the runs added for the analysis of the shells (methods run: r²SCAN+rVV10) used 69 vCPU-minutes.", "Of these, the runs added for the analysis of the Fermi level (methods run: r²SCAN+rVV10) used 2.0 vCPU-hours.", "A calculation may also rest on runs that weren't added for it."]}}